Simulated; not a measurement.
{"formula": "Cu2OF2", "space_group": "Fddd", "property": "effective masses", "method": {"name": "r²SCAN without spin–orbit coupling or phonons, as the bare bands' conductivity masses, averaged over each edge's carriers at 300 K", "program": "The DFT code and BoltzTraP2 26.3.1"}, "notes": ["A carrier's mass is the harmonic mean over directions.", "The distance to the next band is the least at one k-point, among the states within 0.1 eV of the edge.", "The moments are held in their order, which a real crystal may have lost at 300 K. Another order, even of nearly the same energy, can halve or double a heavy mass.", "The remaining notes are on the crystal's structure and ground state.", "r²SCAN can choose the wrong magnetic order, or give one to a crystal that really has none."], "caution": "Some of these results are doubtful; see the notes after them.", "values": {"electron_mass_mₑ": 14, "electron_masses_by_direction_mₑ": {"along a": 6.9, "along b": 27, "along c": 34}, "electron_density_of_states_mass_mₑ": 12, "effective_density_of_conduction_states_at_300_K_per_cm3": 9.8e+20, "distance_to_the_next_conduction_band_of_its_spin_eV": 0.06, "hole_mass_mₑ": 3.5, "hole_masses_by_direction_mₑ": {"along c": 2.5, "along b": 2.7, "along a": 11}, "hole_density_of_states_mass_mₑ": 5.9, "effective_density_of_valence_states_at_300_K_per_cm3": 3.6e+20, "distance_to_the_next_valence_band_of_its_spin_eV": 0.0}, "structure": {"origin_choice": 2, "cell": {"a": 6.061, "b": 9.512, "c": 10.118}, "sites": [["Cu", "16c", 0, 0, 0], ["O", "8a", 0.125, 0.125, 0.125], ["F", "16g", 0.125, 0.125, 0.3802]], "relaxed_in": "r²SCAN", "starting_structure": "a calculated one from the Materials Project"}, "ground_state": {"method": "r²SCAN", "program": "dft", "energy_above_hull_meV_per_atom": 70, "magnetic_order": "antiferromagnetic"}, "notes_on_the_results": {"notes": ["The gap of these bands, 1.44 eV, is well under HSE06's, 4.12, but HSE06 can overstate the gaps of such compounds, so either may be the nearer.", "The magnetic cell is twice as large as the crystal's primitive cell. That folds the bands, so the next band can be the same one, brought from another wavevector.", "The remaining notes are on the crystal's structure and ground state.", "The crystal's relaxation began in space group I4_1/amd with 10 atoms in the primitive cell, and didn't keep that symmetry.", "The crystal lies 70 meV per atom above another structure of this formula, one from our own calculations in space group C2/c.", "Against the structure on which the magnetic orders were first compared, the lowest one's relaxation strains the crystal by up to 27.4%.", "Without a U, the gap in r²SCAN of a compound with moments on an open d shell can be several times too narrow."], "on_the_method": {"known_error": "We have no test on magnets or on bands as narrow as its electrons' and holes', whose masses depend strongly on the functional, and whose real carriers often hop as small polarons."}}, "run_times": {"this_property": ["r²SCAN single point with band energies, 6 runs (20 atoms, 128 k-points, spin-polarised): from 14 s (bands at 2 k-points) to 2.1 min (bands at 320 k-points) on 16 vCPUs, summing to 5.8 min.", "BoltzTraP2, band interpolation and Boltzmann transport (20 atoms, 14 bands, 270 irreducible k-points): 5 s on 4 vCPUs (Intel Xeon).", "Together these used 93 vCPU-minutes."]}}